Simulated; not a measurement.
{"formula": "Pt3GaO8", "space_group": "R-3m", "property": "Bader charges", "method": {"name": "r²SCAN+rVV10, with Bader's analysis of the density", "program": "our DFT code", "known_error": "In our tests on over 100 crystals, our DFT code's and VASP's mean charges of an element differed by 0.01 e in the median, and by about 0.3 e at most, in perchlorates, where our DFT code's match a calculation with all the electrons."}, "notes": ["Sites are numbered by element in the order of the structure's list, and are given only where an element's atoms differ by 0.05 e or more.", "A Bader charge is not an oxidation state: in a salt it's usually smaller, and in an alloy it also counts how the atoms share the space.", "Our own script averages the atoms' charges, and gives any maximum of the density on a bond between two like atoms of a non-metal or metalloid to those atoms.", "Electrons between the atoms, as in an electride, count as an atom's unless the density has a maximum there.", "The values leave out spin–orbit coupling.", "The remaining notes are on the crystal's structure and ground state.", "Without a U, r²SCAN+rVV10 can turn an insulating oxide or halide with moments into a metal.", "r²SCAN+rVV10 can give a metal moments that are too large, or that the real one lacks, and can choose the wrong order."], "values": {"mean_charges_e": {"Pt": 1.68, "Ga": 1.95, "O": -0.87}, "charges_of_unlike_sites_e": {"O1": -0.79, "O2": -0.9}, "mean_basin_volumes_Å3": {"Pt": 12.6, "Ga": 7.6, "O": 11.7}}, "structure": {"cell": {"a": 6.154, "c": 12.693}, "sites": [["Pt", "9d", 0.5, 0, 0.5], ["Ga", "3b", 0, 0, 0.5], ["O", "6c", 0, 0, 0.2421], ["O", "18h", 0.166, 0.834, 0.0934]], "relaxed_in": "r²SCAN+rVV10", "starting_structure": "a calculated one from the Alexandria database"}, "ground_state": {"method": "r²SCAN+rVV10", "program": "our DFT code", "energy_above_hull_meV_per_atom": 134, "magnetic_order": "ferromagnetic", "kind_of_order_is_decided_in_this_method": false}, "notes_on_the_results": {"notes": ["The remaining notes are on the crystal's structure and ground state.", "The crystal's relaxation began in space group C2/m with 12 atoms in the primitive cell, and ended within 0.03 Å of the higher symmetry of space group R-3m.", "The ground state's Fermi level lies about 0.2 eV below a gap of about 2.0 eV, with 1 hole between them for every 12 atoms."]}, "run_times": {"this_property": ["Our DFT code, r²SCAN+rVV10 single point with Bader charges (12 atoms, 648 k-points, spin-polarised): 47 s on 16 vCPUs (AMD EPYC)."]}}